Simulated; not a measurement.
{"formula": "Sr2As2O7", "space_group": "C2/m", "property": "relaxed structure and formation energy", "method": {"name": "r²SCAN", "program": "dft", "known_error": "On oxides and halides in our tests, it missed measured formation enthalpies by 0.07 eV per atom and volumes by 1% on average. Its competing phases and elements may have used one too. Put on one zero, their energies agreed within 0.13 meV per atom in nine of ten, but about one magnetic run in fifty ended in another state."}, "notes": ["A learned potential took the relaxation's first steps, and DFT finished it. No distortion of lower symmetry was looked for, except any that an order of spins or orbitals brings, so the crystal may be unstable against one.", "The hull is built from a list of measured and predicted phases of these elements, in the same method. Most of those were relaxed by a learned potential and then loosely by DFT, which in a few left the potential's cell as it was.", "A label such as O1 counts that element's sites, in the structure's order.", "The formation energy is relative to fcc Sr (ferromagnetic in r²SCAN, unlike the real metal; the moments lower that metal by about 8 meV per Sr atom), black As (not its usual form) and O₂ molecules.", "Our list of phases has no other structure of this formula, so none was compared.", "The gap in r²SCAN is typically 20 to 30% too narrow, by our tests."], "values": {"formation_energy_eV_per_atom": -2.242, "energy_above_hull_meV_per_atom": 38, "cohesive_energy_eV_per_atom": 4.9, "band_gap_eV": 4.32, "gap_is_direct": false, "least_direct_gap_eV": 4.39, "density_g_per_cm3": 4.06, "volume_Å3_per_atom": 16.23, "magnetic_order": "none", "dimensions_of_bonding": 3, "is_polar": false, "nearest_neighbours_Å": {"As–O": 1.67, "Sr–O": 2.48}, "neighbours": {"Sr": "6 O (2 at 2.48, 2 at 2.50 and 2 at 2.54 Å)", "As": "4 O (3 at 1.67 and 1 at 1.75 Å) [AsO₄ tetrahedron, angles 105 to 113°]", "O1": "2 As at 1.75 Å (180° apart)", "O2": "1 As at 1.67 Å and 2 Sr at 2.50 Å", "O3": "1 As at 1.67 Å and 2 Sr at 2.48 and 2.54 Å"}, "shortest_distances_of_other_pairs_Å": {"Sr–Sr": 3.84}, "lowest_mixture_of_other_formulas": [{"formula": "Sr3(AsO4)2", "space_group": "R-3m", "share_of_atoms": 0.591, "formation_energy_eV_per_atom": -2.519, "structure_is_from": "the Materials Project"}, {"formula": "SrAs2O6", "space_group": "P6_3/mcm", "share_of_atoms": 0.409, "formation_energy_eV_per_atom": -1.934, "structure_is_from": "the Materials Project"}], "energy_above_that_mixture_meV_per_atom": 38}, "structure": {"cell": {"a": 7.384, "b": 9.842, "c": 5, "beta": 100.58}, "sites": [["Sr", "4g", 0, 0.3047, 0], ["As", "4i", 0.2199, 0, 0.4143], ["O", "2c", 0, 0, 0.5], ["O", "4i", 0.367, 0, 0.7099], ["O", "8j", 0.2317, 0.1417, 0.2342]], "relaxed_in": "r²SCAN", "before_relaxation": {"source": "a calculated one, made by putting other elements into a structure from the Materials Project or the Crystallography Open Database and relaxing it with the learned potential PET-OMat", "space_group": "C2/m", "cell": {"a": 7.515, "b": 9.905, "c": 5.078, "beta": 100.48}, "sites": [["Sr", "4g", 0, 0.3048, 0], ["As", "4i", 0.22, 0, 0.4135], ["O", "2c", 0, 0, 0.5], ["O", "4i", 0.3678, 0, 0.7093], ["O", "8j", 0.2317, 0.1434, 0.2321]]}}, "notes_on_the_results": {"notes": ["Through its 6 O, Sr shares edges with 3 Sr, and corners with 6 As. Through its 4 O, As shares corners with 6 Sr and 1 As (As–O–As 180°).", "The relaxed crystal is itself among the listed phases, one built by analogy with a form of Ca₂As₂O₇.", "No moments survive from a start with parallel spins.", "The band gap is indirect, from the zone-boundary point k = (0, 0, 0.5) to Γ. The least direct gap lies at Γ. Here k is in the reciprocal axes of the conventional cell."]}, "run_times": {"relaxation_and_ground_state": ["r²SCAN single point, 2 runs (11 atoms): 9 s (48 k-points, spin-polarised) and 37 s (252 k-points) on 4 vCPUs (Intel Xeon).", "r²SCAN relaxation (11 atoms, 48 k-points, 5 steps): 6 s on 4 vCPUs (AMD EPYC 9R45).", "r²SCAN single point with band energies (11 atoms, 48 k-points, bands at 118 k-points): 9 s on 16 vCPUs (AMD EPYC).", "r²SCAN single point with band energies, 2 runs (11 atoms, 48 k-points): 7 s (bands at 20 k-points) and 8 s (bands at 10 k-points) on 4 vCPUs.", "Together these used 6.9 vCPU-minutes."]}}